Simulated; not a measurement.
{"formula": "AgSCN", "space_group": "Pnnm", "property": "phonon spectrum", "method": {"name": "harmonic phonons by finite displacements in r²SCAN", "program": "The DFT code for the forces and phonopy 4.13 for the interpolation, with our own scripts for the force constants and sums", "known_error": "In our tests of r²SCAN on insulators without moments, the highest optical frequency at Γ, without any longitudinal shift, was typically 1.3% from the measured one (91 crystals) and the entropy at 298 K 1.2% (62), with nine in ten within about 6 and 4%, but one soft polar mode was 30% too low."}, "notes": ["The force constants are from frozen waves at 8 distinct wavevectors, on a superlattice that is at least 8 Å across.", "The LO–TO splitting is from Born charges and ε∞ found by perturbation theory with r²SCAN.", "The optical frequencies at Γ are without the shift of the longitudinal modes.", "The sums over the modes are given whether or not the crystal survives to each temperature, and leave out anharmonicity and thermal expansion.", "An instability between the calculated wavevectors could be missed, as could a weak one to a uniform strain.", "The Debye temperature is that of a Debye spectrum with the same mean frequency, and can lie far from the usual one, which rests on the sound waves.", "The dispersion's lines are in the reciprocal axes of the conventional cell, and run from Γ up to the wave that doubles the primitive cell. A point with * is interpolated, which is least sure for the lowest branches, and can make a real mode imaginary. At ζ = 0 the longitudinal modes have their shift for that direction. On a superlattice under 10 Å across, a low mode with * can be off by half or more, as one was in our test of HfVGe.", "Wavevectors q are in the reciprocal axes of the conventional cell.", "The remaining notes are on the crystal's structure and ground state.", "r²SCAN puts Cu's and Ag's filled d levels too high, so such a compound's gap is typically 0.6 to 1.1 eV too narrow, and can close."], "caution": "Some of these results are doubtful; see the notes after them.", "structure": {"cell": {"a": 6.939, "b": 11.259, "c": 4.143}, "sites": [["Ag", "4g", 0.1681, 0.1443, 0], ["C", "4g", 0.3461, 0.8719, 0], ["N", "4g", 0.2492, 0.9567, 0], ["S", "4g", 0.4777, 0.7498, 0]], "relaxed_in": "r²SCAN", "starting_structure": "a calculated one from the Materials Project"}, "values": {"has_imaginary_modes": null, "highest_frequency_cm-1": 2179, "optical_frequencies_at_gamma_cm-1": [13, 22, 24, 34, 48, 48, 54, 58, 60, 74, 76, 86, 89, 95, 103, 112, 135, 136, 138, 150, 153, 163, 174, 184, 194, 216, 216, 220, 223, 443, 444, 444, 444, 447, 449, 454, 454, 775, 775, 777, 779, 2163, 2168, 2173, 2177], "highest_longitudinal_frequency_at_gamma_cm-1": 2179, "frequencies_at_zone_boundary_cm-1": {"q = (0, 1/2, 0)": [11, 11, 21, 21, 23, 23, 45, 45, 60, 60, 66, 66, 74, 74, 81, 81, 84, 84, 129, 129, 144, 144, 146, 146, 168, 168, 194, 194, 215, 215, 223, 223, 443, 443, 444, 444, 448, 448, 454, 454, 776, 776, 778, 778, 2170, 2170, 2177, 2177], "q = (0, 1/2, 1/2)": [16, 16, 31, 31, 36, 36, 52, 52, 65, 65, 66, 66, 85, 85, 89, 89, 101, 101, 125, 125, 175, 175, 176, 176, 188, 188, 202, 202, 215, 215, 223, 223, 446, 446, 449, 449, 450, 450, 453, 453, 773, 773, 775, 775, 2155, 2155, 2160, 2160], "q = (1/2, 0, 0)": [20, 20, 22, 22, 36, 36, 43, 43, 55, 55, 68, 68, 82, 82, 86, 86, 101, 101, 122, 122, 150, 150, 162, 162, 173, 173, 178, 178, 210, 210, 220, 220, 444, 444, 444, 444, 447, 447, 454, 454, 776, 776, 778, 778, 2168, 2168, 2175, 2175], "q = (1/2, 1/2, 0)": [20, 20, 22, 22, 42, 42, 44, 44, 66, 66, 70, 70, 74, 74, 74, 74, 112, 112, 113, 113, 155, 155, 158, 158, 175, 175, 176, 176, 213, 213, 219, 219, 444, 444, 444, 444, 447, 447, 454, 454, 777, 777, 777, 777, 2169, 2169, 2176, 2176], "q = (1/2, 0, 1/2)": [24, 24, 29, 29, 43, 43, 54, 54, 64, 64, 68, 68, 85, 85, 85, 85, 108, 108, 115, 115, 160, 160, 172, 172, 205, 205, 205, 205, 212, 212, 223, 223, 446, 446, 449, 449, 450, 450, 453, 453, 774, 774, 774, 774, 2158, 2158, 2159, 2159], "q = (1/2, 1/2, 1/2)": [24, 24, 27, 27, 36, 36, 50, 50, 66, 66, 68, 68, 91, 91, 97, 97, 102, 102, 107, 107, 166, 166, 168, 168, 201, 201, 207, 207, 215, 215, 224, 224, 446, 446, 449, 449, 450, 450, 453, 453, 774, 774, 774, 774, 2158, 2158, 2159, 2159], "q = (0, 0, 1/2)": [26, 26, 27, 27, 40, 40, 54, 54, 65, 65, 66, 66, 86, 86, 91, 91, 95, 95, 124, 124, 172, 172, 176, 176, 193, 193, 201, 201, 215, 215, 222, 222, 446, 446, 449, 449, 450, 450, 453, 453, 773, 773, 775, 775, 2155, 2155, 2160, 2160]}, "dispersion_cm-1": {"(ζ, 0, 0)": {"ζ = 0": [0, 0, 0, 13, 22, 24, 34, 48, 48, 54, 58, 74, 76, 82, 86, 89, 103, 112, 112, 135, 136, 138, 150, 155, 163, 174, 184, 194, 216, 216, 220, 223, 443, 444, 444, 444, 447, 449, 454, 454, 775, 775, 777, 779, 2163, 2167, 2177, 2179], "ζ = 1/4*": [13, 17, 18, 22, 24, 33, 41, 43, 51, 56, 61, 74, 76, 83, 85, 87, 102, 107, 114, 133, 139, 148, 154, 160, 164, 171, 183, 191, 211, 215, 217, 224, 443, 444, 444, 444, 447, 448, 454, 455, 775, 776, 777, 779, 2165, 2168, 2176, 2178], "ζ = 1/2": [20, 20, 22, 22, 36, 36, 43, 43, 55, 55, 68, 68, 82, 82, 86, 86, 101, 101, 122, 122, 150, 150, 162, 162, 173, 173, 178, 178, 210, 210, 220, 220, 444, 444, 444, 444, 447, 447, 454, 454, 776, 776, 778, 778, 2168, 2168, 2175, 2175]}, "(0, ζ, 0)": {"ζ = 0": [0, 0, 0, 13, 22, 24, 34, 48, 48, 54, 58, 60, 74, 76, 86, 89, 95, 103, 112, 135, 136, 138, 150, 153, 163, 174, 193, 194, 216, 216, 223, 223, 443, 444, 444, 444, 447, 450, 454, 454, 775, 776, 777, 779, 2167, 2173, 2177, 2178], "ζ = 1/4*": [7, 12, 13, 21, 22, 24, 38, 47, 50, 60, 61, 62, 72, 77, 83, 86, 91, 93, 121, 135, 138, 139, 148, 152, 165, 172, 194, 194, 216, 216, 223, 223, 443, 444, 444, 444, 447, 449, 454, 454, 775, 776, 777, 779, 2168, 2172, 2177, 2178], "ζ = 1/2": [11, 11, 21, 21, 23, 23, 45, 45, 60, 60, 66, 66, 74, 74, 81, 81, 84, 84, 129, 129, 144, 144, 146, 146, 168, 168, 194, 194, 215, 215, 223, 223, 443, 443, 444, 444, 448, 448, 454, 454, 776, 776, 778, 778, 2170, 2170, 2177, 2177]}, "(0, 0, ζ)": {"ζ = 0": [0, 0, 0, 13, 22, 24, 34, 48, 48, 54, 60, 74, 76, 86, 86, 89, 95, 103, 112, 135, 136, 138, 153, 154, 163, 174, 184, 194, 216, 216, 220, 223, 443, 444, 444, 444, 447, 449, 454, 454, 775, 775, 777, 779, 2163, 2167, 2173, 2177], "ζ = 1/4*": [15, 18, 27, 32, 36, 37, 47, 51, 53, 53, 63, 78, 82, 84, 88, 89, 95, 98, 116, 133, 146, 161, 169, 177, 179, 181, 192, 193, 217, 217, 217, 218, 445, 446, 447, 447, 447, 449, 453, 454, 774, 774, 775, 778, 2158, 2163, 2164, 2169], "ζ = 1/2": [26, 26, 27, 27, 40, 40, 54, 54, 65, 65, 66, 66, 86, 86, 91, 91, 95, 95, 124, 124, 172, 172, 176, 176, 193, 193, 201, 201, 215, 215, 222, 222, 446, 446, 449, 449, 450, 450, 453, 453, 773, 773, 775, 775, 2155, 2155, 2160, 2160]}}, "density_of_states": {"bin_width_cm-1": 200, "percent_of_modes": [57, 10, 17, 8, 0, 0, 0, 0, 0, 0, 8]}, "mean_frequency_cm-1": 394, "mean_frequency_by_element_cm-1": {"Ag": 64, "C": 735, "N": 520, "S": 257}, "debye_temperature_of_the_mean_frequency_K": 756, "widest_gap_cm-1": 1376, "branch_groups": [{"branches": 32, "range_cm-1": [0, 224], "kinetic_energy_percent": {"Ag": 37, "S": 31, "N": 23}}, {"branches": 8, "range_cm-1": [443, 455], "kinetic_energy_percent": {"C": 74, "N": 19}}, {"branches": 4, "range_cm-1": [773, 779], "kinetic_energy_percent": {"S": 39, "N": 39, "C": 22}}, {"branches": 4, "range_cm-1": [2155, 2179], "kinetic_energy_percent": {"C": 59, "N": 40}}], "zero_point_energy_meV_per_atom": 73.3, "vibrational_free_energy_meV_per_atom": {"50 K": 72, "100 K": 66, "200 K": 45, "298 K": 15, "600 K": -113, "1000 K": -337}, "vibrational_entropy_J_per_K_mol_atoms": {"50 K": 7.2, "100 K": 14.7, "200 K": 25.5, "298 K": 33.0, "600 K": 47.7, "1000 K": 59.3}, "isochoric_heat_capacity_J_per_K_mol_atoms": {"50 K": 8.5, "100 K": 13.3, "200 K": 17.6, "298 K": 19.7, "600 K": 22.2, "1000 K": 23.5}, "isochoric_specific_heat_at_298_K_J_per_g_K": 0.475, "mean_on_site_force_constant_N_per_m": {"Ag": 45, "C": 760, "N": 615, "S": 219}, "rms_displacement_along_one_axis_at_298_K_Å": null, "rms_displacement_along_one_axis_at_0_K_Å": null, "rms_displacement_by_axis_at_298_K_Å": null}, "measured": ["Measured on AgSCN (C2/c): heat capacity 63 J/(mol K) (298 K).", "Measured on AgSCN (thiocyanate, C2/c): heat capacity 15 cal/(mol K) (298 K).", "Measured on AgCSN (C2/c): highest zone-centre phonon 2150 cm⁻¹ (powder, Raman).", "Measured on AgSCN (thiocyanate, C2/c): standard entropy 31.3 cal/(mol K) (298 K).", "Measured on AgSCN (C2/c): standard entropy 131 J/(mol K) (298 K)."], "ground_state": {"method": "r²SCAN", "program": "dft", "energy_above_hull_meV_per_atom": 276, "magnetic_order": "none"}, "notes_on_the_results": {"notes": ["The zone's boundary is listed only where a wave doubles the cell. The softest mode there has 76% of its kinetic energy on Ag and 17% on S, and moves the atoms mostly along c. Ag moves furthest.", "A mode at Γ or on the zone's boundary is too soft, beside the calculation's noise, to be sure of its frequency or that it's real, so the displacements are unsettled and may be far off, and the sums at 50 to 200 K are less sure than the rest.", "The remaining notes are on the crystal's structure and ground state.", "Another structure of this formula, a measured one (COD 8100412) in space group C2/c, lies 7 meV per atom below the crystal."]}, "run_times": {"this_property": ["r²SCAN single point, 17 runs (16 atoms, 48 k-points): 15 to 28 s each on 4 vCPUs (AMD EPYC), summing to 6.8 min.", "r²SCAN single point, 48 runs (32 atoms, 24 k-points): 14 to 24 s each on 16 vCPUs (AMD EPYC), summing to 14 min.", "r²SCAN DFPT permittivity and Born charges with their ground state (16 atoms, 48 k-points, further k-points of its own for the field's response): 29 s on 16 vCPUs (AMD EPYC).", "phonopy, phonon spectrum and thermal properties from given force constants (16 atoms): 3 s on 4 vCPUs (AMD EPYC).", "phonopy, phonon density of states from given force constants (16 atoms): 2 s on 4 vCPUs (AMD EPYC).", "phonopy, phonon dispersion from given force constants (16 atoms): 2 s on 4 vCPUs (AMD EPYC).", "Together these used 4.4 vCPU-hours."]}}